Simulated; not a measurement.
{"formula": "LaPd2Zn2", "space_group": "C2/m", "property": "plasma frequency and Fermi velocity", "method": {"name": "r²SCAN", "program": "The DFT code and BoltzTraP2 26.3.1", "known_error": "In our tests on 28 metals, its plasma frequencies missed the measured ones by 13% in the median and were mostly too high, most of all in the magnets Fe and FeSn, at 1.7 and 2.6 times the measured."}, "notes": ["BoltzTraP2 interpolated the bands from 1692 irreducible k-points. The sums over the Fermi surface are at 300 K, without spin–orbit coupling. The plasma frequency is Drude's, unscreened. All electrons are taken to have one mean free path λ, which isn't calculated. Correlations that make electrons heavier are left out."], "structure": {"cell": {"a": 5.987, "b": 6.904, "c": 5.358, "beta": 118.64}, "sites": [["La", "2a", 0, 0, 0], ["Pd", "4h", 0, 0.2223, 0.5], ["Zn", "4i", 0.3865, 0, 0.7296]], "relaxed_in": "r²SCAN", "starting_structure": "a calculated one from the Alexandria database"}, "values": {"plasma_frequency_eV": 4.67, "rms_fermi_velocity_1e5_m_per_s": 5.6, "resistivity_times_mean_free_path_1e-16_ohm_m2": 13.7, "lowest_plasma_frequency_eV": 3.77, "highest_plasma_frequency_eV": 5.25, "resistivity_times_mean_free_path_along_best_axis_1e-16_ohm_m2": 11.6, "resistivity_times_mean_free_path_along_worst_axis_1e-16_ohm_m2": 19.0}, "ground_state": {"method": "r²SCAN", "program": "dft", "energy_above_hull_meV_per_atom": 52, "magnetic_order": "none"}, "notes_on_the_results": {"notes": ["The plasma frequency is 5.25 eV along b, 4.87 at 3° from the normal to the ab plane and 3.77 at 3° from a, with a root mean square of 4.67. On their own k-mesh, these sums have 0.52 states per eV and atom at the Fermi level.", "The resistivity times λ is 11.6 × 10⁻¹⁶ Ω m² along b, 12.4 at 3° from the normal to the ab plane and 19.0 at 3° from a, with a harmonic mean of 13.7."]}, "run_times": {"this_property": ["r²SCAN single point with band energies (5 atoms, 504 k-points, bands at 227 k-points): 17 s on 4 vCPUs (Intel Xeon).", "r²SCAN single point with band energies, 4 runs (5 atoms, 504 k-points): from 10 s (bands at 611 k-points) to 14 s (bands at 1,692 k-points) on 16 vCPUs (Intel Xeon), summing to 51 s.", "BoltzTraP2, band interpolation and Boltzmann transport, 3 runs (5 atoms, 4 bands): from 6 s (227 irreducible k-points) to 14 s (1,692 irreducible k-points) on 4 vCPUs (Intel Xeon), summing to 27 s.", "Together these used 17 vCPU-minutes."]}}